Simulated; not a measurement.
{"fragment": "Al(CH3)3", "formula": "AlC3H9", "covered_by": "acac*, 3 in the cell, or 1.6 a nm²", "abbreviations": {"acac": "acetylacetonate, C5H7O2"}, "face": "θ-CuAl₂(001)", "about": "Part of a network of reactions for the thermal atomic layer deposition of CuAl2 on itself. The slab was cut from the crystal at rev-vdW-DF2's lattice (a = 6.044, c = 4.870 Å), and is 7.1 Å thick, with its lowest 55% of atoms held and Al outermost. In rev-vdW-DF2 it had the lowest surface energy of 29 endings of 9 low-index faces that aren't polar, each in its smallest cell, at chemical potentials midway between those of the film's equilibria with its two neighbouring solids. In rev-vdW-DF2's tests of this slab with Cl, CO and an adatom, a finer k-mesh than the energies' moved an energy of adsorption by up to 0.07 eV (5.8%), a wider cell (where the site was the same) by 0.02 eV (1.8%), and more held layers by 0.10 eV (8.0%), where the percentages are of those energies' mean size. The film is taken to be this form of the crystal, though it may grow in another, or be amorphous.", "method": "Plane-wave PAW DFT in our DFT code. rev-vdW-DF2 made the structures and vibrations, from starts that learned potentials proposed, and r²SCAN+rVV10, optB88-vdW and RPBE are single points on those structures. optB88-vdW is close kin to rev-vdW-DF2, so their agreement shows little. RPBE has no dispersion, so it binds large fragments too weakly, to the slab and to each other. A star marks what is adsorbed. Energies are electronic, with no zero-point energy unless they say so. PET-MAD ran with D3 dispersion. The slab is Al80Cu30, with its lowest 60 atoms held, in a cell of 1.83 nm² by 27.5 Å, with a dipole correction. Its k-mesh is 2×2 shifted for structures and 3×3 for energies, which are extrapolated from a Gaussian smearing of 0.2 eV. Each energy had a search for lower electronic states. rev-vdW-DF2's also tested for a magnet, and the other methods have spin only where it found one. In a bond or a structure the slab's atoms are marked (s) and the layer's (l), and z is from the slab's highest atom under the layer alone. Atoms count as bonded within 1.22 times the sum of their covalent radii plus 0.1 Å, and hollows of different stacking aren't told apart. Wavenumbers are with the slab held still, so by the reduced mass the stretch of a bond to one of its atoms is too low, by up to about half where that atom is much the lighter. The layer is held still too, so the stretch of a heavy atom's bond to one of its light atoms can be several times too low. The layer's copies are spectators, and whatever the equation names is added to them. Every structure has that same count, which stay whole on the slab but are arranged anew, and its energy is taken against the layer alone, as its own search arranged it, which needn't be the lowest way. What is added can squeeze the spectators into the rest of a small cell, which can cost more than on a wide face at this coverage. Only a metal atom that is added, bare or in a complex, may bond to spectators, and not if one of its ligands is their like. Any other bond to one counts as another species, and so as another step. Whether such a layer would form, or last at a process's temperature, isn't tested here.", "the_layer_alone_in_rev-vdW-DF2": {"copies_by_their_bonds": {"C to 1 Al; O to 2 Al (×2)": 2, "C to 1 Al; O to 1 Al; O to 2 Al": 1}, "it_rebuilds_the_face": "It moves atoms of the slab by up to about 0.9 Å."}, "known_errors": ["Against 9 binding energies of H, O and small molecules on Ru, Rh and Ir, derived from measurements, the mean absolute error was 0.33 eV (29% of the mean size) in rev-vdW-DF2, 0.49 (43%) in r²SCAN+rVV10, 0.33 (29%) in optB88-vdW and 0.29 (25%) in RPBE. In rev-vdW-DF2, all of them were too strong. RPBE's error is mostly that of NH₃ and two alkanes, which it binds too weakly or not at all. In rev-vdW-DF2, 7 differences between them of over 0.2 eV (0.61 on average) were 25% off, and 100% had the right sign. So rev-vdW-DF2 missed our pass mark (0.2 eV and 25%, with differences under 50% off and 85% right in sign). Trends between faces are barely tested. No measured case had a halogen, a precursor or a large ligand, or was on Mo or a compound.", "In all 26 whole reactions that were checked against tabulated enthalpies (of metal halides, carbonyls and RuO₄), all four methods put the way from the gaseous precursor to the film too far uphill, by a mean 1.6 to 1.9 eV a molecule (47% to 57% of the mean size). Their spread doesn't show this error, and how it's shared among the steps is unknown.", "That check is of clean faces. Among spectators only two values were checked, water's binding among O on Ru and CO's barrier to burning among O on Rh (with 0.44 of a layer, against the measured 0.5), and the mean absolute error was 0.18 eV (20% of the mean size) in rev-vdW-DF2, 0.33 (37%) in r²SCAN+rVV10, 0.18 (21%) in optB88-vdW and 0.27 (30%) in RPBE. These are too few for a pass.", "A lower arrangement may exist. A fragment that is no step's reactant has seldom had such a start.", "Of 161 random states and tops on covered faces, a search twice as long from another seed found one lower by over 0.1 eV for 29 (18%), by 1.12 eV at most, and only a higher one for 25. It found one for 1 of the 2 that had none.", "In 14 random cases with no spin in the narrower cells, VASP's r²SCAN+rVV10 gave the saddles' heights over their two ends within 0.008 eV of this program's on average (1.0% of their mean size), and 0.04 eV at worst."], "search": "The learned potential PET-MAD relaxed 56 starts, and then 48 changes to the lowest. The starts brought the free molecule down onto the layer or into a hole in it, or took its poses from the clean face, so a lower form may lie behind a barrier. Another learned potential relaxed the lowest again. DFT relaxed 5 of the proposed structures.", "reaction": "Al(CH3)3(g) → Al(CH3)3*", "its_energy_eV": {"covered": {"rev-vdW-DF2": -1.05, "r²SCAN+rVV10": -1.13, "optB88-vdW": -1.23, "RPBE": 0.07, "range": "1.30 eV, 149% of their mean size (0.18 eV without RPBE)", "signs": "differ, but only by RPBE's"}, "clean": {"rev-vdW-DF2": -0.98, "r²SCAN+rVV10": -1.14, "optB88-vdW": -1.03, "RPBE": -0.21}}, "rise_from_the_clean_face_eV": {"rev-vdW-DF2": -0.06, "r²SCAN+rVV10": 0.01, "optB88-vdW": -0.2, "RPBE": 0.28, "range": "0.48 eV, 349% of their mean size (0.21 eV without RPBE)", "signs": "differ, but only by RPBE's"}, "entrance": "PET-MAD pressed the molecule through the layer onto the slab and lifted it off in several ways, and DFT relaxed only the highest point of the lowest one or two, with the height of its centre held and springs that keep its bonds from stretching far, which can raise it. A point whose layer then moved by over 0.8 Å is passed over, so the easiest way in may be lower. It lay 5.0 Å from the slab, and at -0.12 eV against the free molecule in rev-vdW-DF2. So no clear barrier over the gas was seen, but the potential may hide one further in. The layer moved by up to 0.7 Å in that relaxation, so a point further in may lie higher.", "in_rev-vdW-DF2": {"bonded": "no bond to the slab; Al to a spectator's O", "bonded_on_the_clean_face": "Al to 2 Al; C to 1 Al", "bonds_to_the_slab_Å": "none, and the nearest contact is 2.47 Å", "own_bonds_Å": {"Al1–C2": 2.0, "Al1–C6": 1.98, "Al1–C10": 1.99}, "bader_charge_e": -0.02, "bader_charges_e": {"Al1": 2.33, "C2": -0.67, "C6": -0.67, "C10": -0.68}, "work_function_eV": {"the_layer_alone": 3.51, "with_it": 3.91}, "wavenumbers_cm-1": "42 62 78 93 122 133 144 163 170 182 200 241 510 529 551 559 609 621 667 699 707 1131 1163 1183 1378 1384 1390 1393 1409 1416 2845 2889 2913 2929 2944 2966 2970 2980 2985", "to_the_nearest_spectators_Å": ["Al1–O(l) 2.00", "H8–H(l) 2.09", "H9–O(l) 2.60"], "structure_Å": "Al1 0.00 0.00 2.70; C2 -0.65 1.84 2.28; H3 -1.18 2.28 3.15; H4 0.15 2.55 2.01; H5 -1.39 1.84 1.45; C6 -1.29 -1.48 2.42; H7 -2.08 -1.46 3.19; H8 -0.76 -2.44 2.55; H9 -1.82 -1.51 1.45; C10 0.90 -0.21 4.46; H11 0.13 -0.50 5.19; H12 1.66 -1.01 4.48; H13 1.38 0.71 4.86; O(l) 1.38 -0.33 1.28; H(l) -1.53 -4.13 1.58; O(l) -4.05 -0.94 0.24"}, "notes": ["Some of the clean face's values are from a cell of another width.", "Al(CH3)3* is bound differently on the clean face (Al to 2 Al; C to 1 Al), so the two faces' values are of unlike states."], "notes_on_the_results": {"doubts": ["Al(CH3)3*, with the layer, moves an atom of the slab by about 0.98 Å, so it doesn't simply lie on the face as that was cut."]}, "run_times": ["a search for a fragment's layers with the learned potential PET-MAD (250 atoms): 6,349 s on 16 vCPUs (AMD EPYC).", "anneals by molecular dynamics, and relaxations with a learned potential, and not DFT (152 atoms): 134 s on one shared H100.", "relaxations with a learned potential, and not DFT, 2 runs (152 to 165 atoms): 2 to 3 s each on one shared H100.", "rev-vdW-DF2 relaxation of a slab in our DFT code, 9 runs (152 to 165 atoms): 202 to 3,079 s each on 16 vCPUs (AMD EPYC, Intel Xeon).", "rev-vdW-DF2 single point on a slab in our DFT code, with a search for lower electronic states, 6 runs (152 to 165 atoms): 52 to 453 s each on 16 vCPUs (AMD EPYC).", "a search for a fragment's poses with the learned potential PET-MAD (123 atoms): 1,104 s on 16 vCPUs (AMD EPYC).", "a search for a fragment's poses among spectators with the learned potential PET-MAD (165 atoms): 1,608 s on 16 vCPUs (AMD EPYC).", "r²SCAN+rVV10 single point on a slab in our DFT code, with a search for lower electronic states, 4 runs (152 to 165 atoms): 210 to 429 s each on 16 vCPUs (AMD EPYC, Intel Xeon).", "optB88-vdW single point on a slab in our DFT code, with a search for lower electronic states, 4 runs (152 to 165 atoms): 94 to 198 s each on 16 vCPUs (AMD EPYC, Intel Xeon).", "RPBE single point on a slab in our DFT code, with a search for lower electronic states, 4 runs (152 to 165 atoms): 72 to 141 s each on 16 vCPUs (AMD EPYC, Intel Xeon).", "rev-vdW-DF2 force constants of an adsorbate by finite differences in our DFT code, 3 runs (165 atoms): 740 to 1,692 s each on 16 vCPUs (AMD EPYC, Intel Xeon).", "rev-vdW-DF2 relaxation with a molecule's height held in our DFT code, with the learned potential PET-MAD choosing the steps, 2 runs (165 atoms): 494 to 558 s each on 16 vCPUs (Intel Xeon)."]}